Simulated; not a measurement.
{"film": "amorphous SiO₂", "guest": "Pb", "charge": "+1", "method": "Plane-wave PAW DFT in our DFT code, at Γ, in fixed periodic cells with one added atom of the guest. Many starts were proposed by a learned potential, and r²SCAN found every structure here, with a cutoff of 330 eV, coarse grids and a held total spin. Energies are single points at those structures, with a free spin and the program's search for lower electronic states, in r²SCAN, r²SCAN+rVV10 and PBEsol at 570 eV, and in HSE06 and DD-PBE0 at 510 eV. (The cutoffs are smooth, and the program's warnings quote their upper ends, 10% higher.) Another method may prefer another site, spin or path than r²SCAN's. DD-PBE0 is PBE0 with 1/ε∞ of exact exchange, here 0.47. A full shell with a wide gap was tested for a magnetic state only in r²SCAN. There is no spin–orbit coupling, and no thermal or zero-point term. A cell's highest filled and lowest empty Kohn–Sham levels are given where they lie at the guest, shifted for its images, which can put them outside the gap.", "cells": "The film is modelled by 6 periodic cells, with no surface, which were chosen from 12 for a low energy, a wide gap and few dangling bonds. First the learned potential PET-MAD-S 1.6 quenched them from the melt at a median rate of about 80 K/ps, with springs to keep hot anions from pairing. r²SCAN, in an earlier build of our DFT code, then aged each by keeping whichever of over 100 local disturbances lowered it, and r²SCAN+rVV10 relaxed it to zero stress. This record uses 4 of them.", "check_against_measurements": "This missed its check. In SiO₂, r²SCAN's barriers of Na⁺ and Cu⁺ are 32% and 19% under those from transit times in thermal oxide: 0.66 eV (Stagg, Appl. Phys. Lett., 1977) and 0.93 ± 0.2 eV (Shacham-Diamand et al., J. Electrochem. Soc., 1993, where the charge is our assumption). Ag⁺'s and Cs⁺'s are 56% and 35% under measurements that may include an ion's injection or its release from a trap.", "known_errors": "Cells' barriers scatter by a median 21% of their mean. A missed chain leaves a barrier too high, and a missed site too low. Searched twice as hard from another seed, 11 barriers under 2.8 eV moved by a mean of 7% (37% at worst). Higher ones are usually too high: 11 moved by a mean of 12% (39% at worst), mostly downwards. The RPA, at r²SCAN's structures, differed from 113 full shells' barriers by a mean of 4%, and VASP's r²SCAN from 14 barriers by 1%. In cells four times as large, 9 barriers at charge +1 moved by a mean of 1.4%, and 3 other saddles weren't found again. Real films have rarer and deeper traps, and other defects, than a few small cells do.", "film_alone": {"atoms_in_a_cell": {"O": 72, "Si": 36}, "density_g_per_cm3": 2.24, "r²SCAN_permittivity_at_Γ_as_a_median_of_three_cells": {"static": 3.82, "optical": 2.14}, "gap_at_Γ_eV": {"r²SCAN": 6.39, "r²SCAN+rVV10": 6.27, "PBEsol": 5.66, "HSE06": 7.5, "DD-PBE0": 10.58}}, "definitions": "A cell's barrier is the highest top on the lowest chain of hops found that takes the guest from its lowest site to a site at least 10 Å away, and counts from the lowest site. The search, in r²SCAN, pulled the guest from the low sites in many directions, ran elastic bands between some of them, converged the saddles that mattered, and relaxed to both sides of each. The other methods were run only at the first site and r²SCAN's one or two highest tops, so they can miss their own highest. It's that atom's own barrier, with no field and no other defect. The charge is the whole cell's, and the barrier has no correction for its images. The film's strain energy is that of its atoms as they stand, with the guest taken away, over the untouched film. Its lasting change compares the last site with the first, each emptied and relaxed. Two of the film's atoms count as bonded up to 0.33 Å over their covalent radii's sum, unless both are Si, Ge, B or P and they share two or more N, O or C neighbours. A bond is listed as broken or made only if their distance also changes by over 0.5 Å, and a metal's contacts with metals, Si or Ge aren't listed.", "this_charge's_mean_energy_over_the_stablest_at_mid-gap_eV": {"r²SCAN": 0.0, "HSE06": 0.0}, "mean_barrier_eV": {"r²SCAN": 0.92, "r²SCAN+rVV10": 0.9, "PBEsol": 0.82, "HSE06": 0.94, "DD-PBE0": 0.93}, "methods_spread_percent_of_r²SCAN's": 13, "methods_agree_on_the_cells'_order": true, "rates": {"about": "log₁₀ of the rate a second of such a move, from each method's mean barrier, with an assumed prefactor of 10¹³ a second, no field, and the film and the charge unchanged. An error of 0.2 eV is 1.5 powers of ten at 400 °C.", "100 °C": {"r²SCAN": 0.6, "r²SCAN+rVV10": 0.8, "PBEsol": 1.9, "HSE06": 0.3, "DD-PBE0": 0.4, "r²SCAN's_slowest_and_fastest_cells": [-3.1, 5.9]}, "400 °C": {"r²SCAN": 6.1, "r²SCAN+rVV10": 6.3, "PBEsol": 6.9, "HSE06": 6.0, "DD-PBE0": 6.0, "r²SCAN's_slowest_and_fastest_cells": [4.1, 9.1]}}, "by_cell": {"cell 1": {"search": "220 pulls and 3 bands met 38 sites and 8 converged saddles, in 5,023 force calls, of which the last 3,639 gained little or nothing.", "barrier_eV": {"r²SCAN": 1.1, "r²SCAN+rVV10": 1.07, "PBEsol": 0.94, "HSE06": 1.13, "DD-PBE0": 1.2}, "r²SCAN": {"lowest_site": {"film's_bonds_changed": "none", "neighbours_Å": "O 2.61", "guest's_Bader_charge_e": 0.89, "cell's_moment_μB": 1.0, "guest's_Hirshfeld_moment_μB": 0.74, "highest_filled_level": {"over_the_film's_valence_edge_eV": 2.91, "share_on_the_guest": 0.68}, "lowest_empty_level": {"over_the_film's_valence_edge_eV": 4.33, "share_on_the_guest": 0.58}, "film's_strain_energy_eV": 0.35, "atoms_within_3.6_Å_of_the_guest_xyz": "O 1.61 1.04 1.77; O 0.52 -2.70 -0.01; O -1.57 -2.07 -1.42; O -2.82 0.05 -0.97; O -0.51 2.97 0.54; O -0.43 0.16 3.32; O -1.56 1.98 -2.34; O 2.76 -1.90 0.84; Si 1.16 0.44 3.25; Si -0.65 -3.32 -0.94; O 0.73 1.19 -3.29"}, "highest_top": {"distance_from_the_lowest_site_Å": 3.4, "film's_bonds_changed_since_then": "none", "neighbours_Å": "O 2.46, O 2.60", "guest's_Bader_charge_e": 0.85, "cell's_moment_μB": 1.0, "guest's_Hirshfeld_moment_μB": 0.7, "highest_filled_level": {"over_the_film's_valence_edge_eV": 3.29, "share_on_the_guest": 0.64}, "lowest_empty_level": {"over_the_film's_valence_edge_eV": 4.91, "share_on_the_guest": 0.58}, "film's_strain_energy_eV": 0.69, "atoms_within_3.6_Å_of_the_guest_xyz": "O -0.93 -1.51 1.71; O 1.37 -1.90 -1.14; O 1.71 2.20 -0.25; O -1.70 0.84 2.09; O 2.96 -0.13 -0.09; O -0.60 2.86 0.75; Si -2.28 -0.67 2.12; O -0.15 2.62 -1.87; Si 0.44 3.17 -0.48; Si 2.91 -1.34 -1.17; Si 0.76 -3.30 -0.58; O 0.89 -3.16 1.01; Si 0.18 -2.54 2.31; Si -1.90 2.40 1.65; Si 3.15 1.48 -0.19; O -0.98 0.57 -3.33; O -0.79 -3.34 -1.00"}, "hops": [{"top_eV": 1.1, "neighbours_at_the_top_Å": "O 2.46, O 2.60", "next_site_eV": 0.39, "neighbours_there_Å": "O 2.58", "guest_moves_Å": 5.2, "film's_largest_move_Å": 0.3, "lesser_sites_passed": 1}, {"top_eV": 1.08, "neighbours_at_the_top_Å": "O 2.45, O 2.59, O 2.62", "next_site_eV": 0.06, "neighbours_there_Å": "O 2.67, O 2.71", "guest_moves_Å": 4.5, "film's_largest_move_Å": 0.3, "lesser_sites_passed": 1}, {"top_eV": 0.19, "top_is": "a site with next to no barrier beside it", "neighbours_at_the_top_Å": "none (the nearest is O at 2.77)", "next_site_eV": 0.19, "neighbours_there_Å": "none (the nearest is O at 2.77)", "guest_moves_Å": 2.0, "film's_largest_move_Å": 0.3, "lesser_sites_passed": 1}], "film's_bonds_changed_at_the_end": "none", "lasting_change_in_the_film_eV": 0.0}}, "cell 2": {"search": "223 pulls and 5 bands met 25 sites and 6 converged saddles, in 4,360 force calls, of which the last 3,651 gained little or nothing.", "barrier_eV": {"r²SCAN": 1.19, "r²SCAN+rVV10": 1.16, "PBEsol": 1.08, "HSE06": 1.22, "DD-PBE0": 1.16}, "r²SCAN": {"lowest_site": {"film's_bonds_changed": "none", "neighbours_Å": "O 2.54, O 2.63", "guest's_Bader_charge_e": 0.85, "cell's_moment_μB": 1.0, "guest's_Hirshfeld_moment_μB": 0.8, "highest_filled_level": {"over_the_film's_valence_edge_eV": 2.77, "share_on_the_guest": 0.75}, "lowest_empty_level": {"over_the_film's_valence_edge_eV": 4.5, "share_on_the_guest": 0.69}, "film's_strain_energy_eV": 0.37, "atoms_within_3.6_Å_of_the_guest_xyz": "O -1.42 -1.53 1.46; O 1.45 -0.25 2.18; O -2.02 -0.73 -1.76; O 2.03 0.70 -1.99; O -0.37 1.12 -2.80; O 3.16 0.51 0.45; Si 2.98 -0.56 1.64; Si -1.45 -0.04 -3.15"}, "highest_top": {"distance_from_the_lowest_site_Å": 4.7, "film's_bonds_changed_since_then": "none", "neighbours_Å": "O 2.45, O 2.50, O 2.54", "guest's_Bader_charge_e": 0.83, "cell's_moment_μB": 1.0, "guest's_Hirshfeld_moment_μB": 0.76, "highest_filled_level": {"over_the_film's_valence_edge_eV": 3.0, "share_on_the_guest": 0.71}, "lowest_empty_level": {"over_the_film's_valence_edge_eV": 4.32, "share_on_the_guest": 0.55}, "film's_strain_energy_eV": 0.82, "atoms_within_3.6_Å_of_the_guest_xyz": "O 0.79 -2.31 0.24; O 2.47 -0.39 0.20; O -2.38 0.89 0.04; O -0.73 2.69 1.05; Si -1.82 2.43 -0.11; O -0.99 2.51 -1.50; Si 2.41 -2.04 0.04; O -1.64 -2.78 -0.76; O 2.47 2.17 -0.63; Si 3.29 1.03 0.21; Si -0.37 -3.45 0.00"}, "hops": [{"top_eV": 0.48, "neighbours_at_the_top_Å": "O 2.61", "next_site_eV": 0.26, "neighbours_there_Å": "O 2.62, O 2.71", "guest_moves_Å": 3.5, "film's_largest_move_Å": 0.1, "lesser_sites_passed": 1}, {"top_eV": 1.19, "neighbours_at_the_top_Å": "O 2.45, O 2.50, O 2.54", "next_site_eV": 0.36, "neighbours_there_Å": "O 2.54, O 2.62", "guest_moves_Å": 6.0, "film's_largest_move_Å": 0.4, "lesser_sites_passed": 1}, {"top_eV": 0.54, "neighbours_at_the_top_Å": "O 2.63", "next_site_eV": 0.41, "neighbours_there_Å": "O 2.68, O 2.68", "guest_moves_Å": 2.6, "film's_largest_move_Å": 0.5}], "film's_bonds_changed_at_the_end": "none", "lasting_change_in_the_film_eV": 0.0}}, "cell 3": {"search": "181 pulls and 11 bands met 30 sites and 4 converged saddles, in 4,185 force calls, of which the last 3,589 gained little or nothing.", "barrier_eV": {"r²SCAN": 0.84, "r²SCAN+rVV10": 0.81, "PBEsol": 0.76, "HSE06": 0.9, "DD-PBE0": 0.85}, "r²SCAN": {"lowest_site": {"film's_bonds_changed": "none", "neighbours_Å": "O 2.65", "guest's_Bader_charge_e": 0.89, "cell's_moment_μB": 1.0, "guest's_Hirshfeld_moment_μB": 0.78, "highest_filled_level": {"over_the_film's_valence_edge_eV": 2.62, "share_on_the_guest": 0.73}, "lowest_empty_level": {"over_the_film's_valence_edge_eV": 4.16, "share_on_the_guest": 0.6}, "film's_strain_energy_eV": 0.32, "atoms_within_3.6_Å_of_the_guest_xyz": "O 1.06 0.51 2.37; O -2.58 0.86 -0.81; O -2.11 1.31 1.63; O 2.18 -1.86 -0.82; O 1.64 -0.56 -2.90; Si -3.27 0.62 0.70; O 1.24 2.87 1.40; O 3.22 0.61 -1.26; Si 2.86 -0.83 -1.89"}, "highest_top": {"distance_from_the_lowest_site_Å": 7.3, "film's_bonds_changed_since_then": "none", "neighbours_Å": "O 2.48, O 2.68", "guest's_Bader_charge_e": 0.85, "cell's_moment_μB": 1.0, "guest's_Hirshfeld_moment_μB": 0.76, "highest_filled_level": {"over_the_film's_valence_edge_eV": 3.05, "share_on_the_guest": 0.7}, "lowest_empty_level": {"over_the_film's_valence_edge_eV": 4.42, "share_on_the_guest": 0.56}, "film's_strain_energy_eV": 0.68, "atoms_within_3.6_Å_of_the_guest_xyz": "O 2.21 -0.94 0.63; O -1.82 0.69 -1.83; O 1.63 1.31 1.87; O 1.29 -2.14 -1.50; O -0.83 2.89 -0.63; O -1.00 -1.62 -2.50; Si -2.17 2.05 -1.01; O -2.83 1.51 0.39; O -0.82 1.36 2.83; Si 2.72 0.08 1.81; Si 2.22 -2.41 -0.17; Si -2.36 -0.80 -2.25; O -2.99 -1.59 -0.99"}, "hops": [{"top_eV": 0.18, "neighbours_at_the_top_Å": "O 2.59", "next_site_eV": 0.07, "neighbours_there_Å": "O 2.62, O 2.64", "guest_moves_Å": 3.0, "film's_largest_move_Å": 0.2, "lesser_sites_passed": 1}, {"top_eV": 0.84, "neighbours_at_the_top_Å": "O 2.48, O 2.68", "next_site_eV": 0.12, "neighbours_there_Å": "O 2.71", "guest_moves_Å": 7.3, "film's_largest_move_Å": 0.3, "lesser_sites_passed": 2}], "film's_bonds_changed_at_the_end": "none", "lasting_change_in_the_film_eV": 0.0}}, "cell 4": {"search": "251 pulls and 3 bands met 33 sites and 15 converged saddles, in 4,498 force calls, of which the last 3,725 gained little or nothing.", "barrier_eV": {"r²SCAN": 0.53, "r²SCAN+rVV10": 0.54, "PBEsol": 0.5, "HSE06": 0.51, "DD-PBE0": 0.51}, "r²SCAN": {"lowest_site": {"film's_bonds_changed": "none", "neighbours_Å": "O 2.63, O 2.65", "guest's_Bader_charge_e": 0.88, "cell's_moment_μB": 1.0, "guest's_Hirshfeld_moment_μB": 0.79, "highest_filled_level": {"over_the_film's_valence_edge_eV": 2.64, "share_on_the_guest": 0.74}, "lowest_empty_level": {"over_the_film's_valence_edge_eV": 4.11, "share_on_the_guest": 0.62}, "film's_strain_energy_eV": 0.36, "atoms_within_3.6_Å_of_the_guest_xyz": "O 1.77 0.55 1.87; O -1.76 0.97 1.72; O -2.71 0.53 -0.55; O 3.11 -0.97 0.36; Si -2.97 1.48 0.74; O 2.42 -1.39 -2.11; O 1.43 1.88 -2.68"}, "highest_top": {"distance_from_the_lowest_site_Å": 4.8, "film's_bonds_changed_since_then": "none", "neighbours_Å": "O 2.68", "guest's_Bader_charge_e": 0.88, "cell's_moment_μB": 1.0, "guest's_Hirshfeld_moment_μB": 0.8, "highest_filled_level": {"over_the_film's_valence_edge_eV": 2.58, "share_on_the_guest": 0.74}, "lowest_empty_level": {"over_the_film's_valence_edge_eV": 3.48, "share_on_the_guest": 0.67}, "film's_strain_energy_eV": 0.39, "atoms_within_3.6_Å_of_the_guest_xyz": "O 2.09 -1.66 0.26; O 0.21 -2.38 -1.34; Si 1.83 -2.40 -1.24; O -1.05 1.61 2.63; O -2.10 -2.58 -0.17; O -1.87 -1.40 -2.45; Si -1.39 -2.70 -1.63; O -1.40 2.55 -1.87; O -3.19 0.87 1.31; O -1.25 3.27 0.65"}, "hops": [{"top_eV": 0.41, "neighbours_at_the_top_Å": "none (the nearest is O at 2.74)", "next_site_eV": 0.19, "neighbours_there_Å": "O 2.61, O 2.69, O 2.71", "guest_moves_Å": 3.1, "film's_largest_move_Å": 0.3}, {"top_eV": 0.41, "neighbours_at_the_top_Å": "O 2.56, O 2.61, O 2.69", "next_site_eV": 0.26, "neighbours_there_Å": "O 2.58, O 2.68", "guest_moves_Å": 2.2, "film's_largest_move_Å": 0.2}, {"top_eV": 0.53, "neighbours_at_the_top_Å": "O 2.68", "next_site_eV": 0.37, "neighbours_there_Å": "O 2.63", "guest_moves_Å": 2.8, "film's_largest_move_Å": 0.2}, {"top_eV": 0.44, "neighbours_at_the_top_Å": "O 2.59", "next_site_eV": 0.21, "neighbours_there_Å": "O 2.65", "guest_moves_Å": 2.2, "film's_largest_move_Å": 0.2}, {"top_eV": 0.39, "neighbours_at_the_top_Å": "O 2.57", "next_site_eV": 0.11, "neighbours_there_Å": "none (the nearest is O at 2.73)", "guest_moves_Å": 4.7, "film's_largest_move_Å": 0.2, "lesser_sites_passed": 1}], "film's_bonds_changed_at_the_end": "none", "lasting_change_in_the_film_eV": 0.0}}}, "run_times": ["further relaxations at one charge, in r²SCAN at the searches' cutoff, in our DFT code, 4 runs (109 atoms): 68 to 103 s each on one H200.", "a stretch of the search for hops, in r²SCAN at the searches' cutoff, in our DFT code, 4 runs (109 atoms): 957 to 1,080 s each on one H200.", "single points in r²SCAN, with the search for lower states, in our DFT code, 9 runs (108 to 109 atoms): 106 to 658 s each on 8 vCPUs (AMD EPYC).", "single points in r²SCAN, then r²SCAN+rVV10, then PBEsol, with the search for lower states, in our DFT code, 10 runs (109 atoms): 170 to 317 s each on 8 vCPUs (AMD EPYC).", "single points in HSE06, then DD-PBE0, with the search for lower states, in our DFT code, 10 runs (109 atoms): 21 to 31 s each on one H200.", "relaxations of the film with the guest taken out, in r²SCAN at the searches' cutoff, in our DFT code, 4 runs (108 atoms): 148 to 181 s each on 4 vCPUs (AMD EPYC)."]}